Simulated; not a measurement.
{"material": "AlN with In on 8.33% of the cation sites and Lu on 8.33% of the cation sites, stress-free", "series": ["AlN with 4 X on cation sites and 4 Lu on cation sites, in a cell of 48 formula units, stress-free: the element X changes", "AlN with 4 In on cation sites and 4 X on cation sites, in a cell of 48 formula units, stress-free: the element X changes", "AlN with n In on cation sites and n Lu on cation sites, in a cell of 48 formula units, stress-free: the number n changes"], "method": "Plane-wave PAW DFT in our DFT code, with static nuclei, in a neutral periodic cell of 48 formula units, Al40In4Lu4N48. Structures were searched with the learned potential PET-MAD, which also proposed the steps, and relaxed on r²SCAN+rVV10's forces at the k-point (¼, ¼, ¼). Values in r²SCAN, PBEsol and LDA are each relaxed again in that functional, on its own lattice, and HSE06's are single points on the r²SCAN+rVV10 structures. Energies, gaps and charges are taken on four k-points that include Γ, after a search for lower electronic states, which also tries spin in the main method, and in the others if the gap is narrow. A gap is between the last filled and the first empty level there, a defect's included. The smooth cutoff is centred at 570 eV, or 510 eV in HSE06. The cell's size and c/a are free, and it keeps its hexagonal shape. The cations are in one fixed quasi-random arrangement. Coordinations are Hoppe's effective ones, with their weighted bond lengths. The dopants' and vacancies' sites aren't searched again in the reversed state, so it can differ in energy. Uniform reversal is a climbing elastic band on which the columns of atoms along c are held in step. The atoms are otherwise free. A barrier is its top over the starting state. That top wasn't tested for a second unstable direction, so a lower way may lie beside it. The polarisation is half the charge that a reversal moves along c, by Berry phases. Those phases, and the images' and the reversed state's energies, are at (¼, ¼, ¼). The steepest slope is the field along c at which the band's own path would run downhill throughout. Nothing is relaxed in a field, so it only estimates the intrinsic coercive field. Real films switch by nuclei and moving walls, at lower fields. The free path holds no atoms, and its barrier depends on the cell's size. It was searched with PET-MAD, on which its way between the saddles rests. The other methods have only the saddle that is highest in the main one.", "known_errors": ["The checks against measurements give mean differences, for r²SCAN+rVV10 unless another method is named. Our marks were set beforehand. A value's is in brackets, and changes between compositions or stresses have to be within 50% of their size, with 80% going the right way.", "The polarisation, against the remanent one of AlScN, AlBN, AlYN, AlGdN, GaScN and ZnMgO films: 7% off on 15 values (mark 10%); the changes are 37% off; 6 of 6 go the right way. This met our marks.", "The steepest slope of a uniform reversal's energy against its polarisation, in stress-free cells, against alloy films' coercive fields: 4.0 times as large on 9 values (mark 50%). This missed our marks. In clamped AlScN it's 6 times. Films switch by nuclei and moving walls.", "That slope's relative changes, against those of coercive fields: the changes are 39% off; 12 of 14 go the right way. This met our marks.", "Barriers have no measured values. Other dopants weren't checked, nor the effects of vacancies.", "VASP's r²SCAN+rVV10 differs by 1% on 6 barriers (of 228 meV per formula unit on average).", "In undoped crystals, on 24 barriers (of 409 meV per formula unit on average), the differences from the RPA are 3% for r²SCAN+rVV10, 4% for r²SCAN, 8% for PBEsol, 4% for LDA and 2% for HSE06.", "The free path is searched twice, the second time harder, and the lower sound one is kept. ", "Our DFT code warns that the Berry phases' mesh is coarse, but 2×2×4 k-points changed 7 polarisations by 0.2% at most.", "Another quasi-random arrangement of the dopants changed 12 uniform barriers by 4% on average, and 19 meV per formula unit at most."], "starting_state": {"r²SCAN+rVV10": {"a_A": 3.188, "c_A": 5.078, "c_over_a": 1.593, "mean_u": 0.3832, "least_and_most_buckling_of_a_column_A": [0.34, 0.68], "volume_per_cation_site_A3": 22.35, "by_element": {"Al": {"coordination": 4.0, "bond_A": 1.902, "bader_charge_e": 2.5}, "In": {"coordination": 4.0, "bond_A": 2.124, "bader_charge_e": 1.55}, "Lu": {"coordination": 4.0, "bond_A": 2.141, "bader_charge_e": 1.92}, "N": {"coordination": 3.8, "bond_A": 1.92, "bader_charge_e": -2.37}}}, "gap_eV": {"r²SCAN+rVV10": 3.71, "HSE06": 4.5}}, "uniform_reversal": {"by the layered hexagonal structure": {"motion": "Each buckled layer flattens, and buckles the other way.", "barrier_meV_per_formula_unit": {"r²SCAN+rVV10": 252.8, "r²SCAN": 262.8, "PBEsol": 216.3, "LDA": 216.2, "HSE06": 253.0}, "polarisation_uC_per_cm2": {"r²SCAN+rVV10": 126.6, "r²SCAN": 126.3, "PBEsol": 125.8, "LDA": 127.9}, "steepest_slope_as_a_field_there_and_back_MV_per_cm": {"r²SCAN+rVV10": [30.8, 30.0], "r²SCAN": [32.1, 31.3], "PBEsol": [26.8, 26.0], "LDA": [27.3, 26.5]}, "reversed_state's_energy_meV_per_formula_unit": {"r²SCAN+rVV10": 4.5, "r²SCAN": 4.5, "PBEsol": 4.2, "LDA": 4.4}, "r²SCAN+rVV10": {"anions'_mean_travel_against_the_cations_A": 1.186, "effective_charge_of_an_anion_over_that_travel_e": -2.98, "images": {"charge_switched_uC_per_cm2": [0.0, 7.5, 17.9, 33.2, 55.3, 86.0, 126.5, 167.0, 197.6, 219.8, 235.1, 245.6, 253.1], "energy_meV_per_formula_unit": [0.0, 16.2, 58.8, 122.4, 192.1, 241.3, 252.9, 240.9, 192.2, 123.8, 61.7, 20.0, 4.5], "largest_force_left_eV_per_A": 0.03}}, "top": {"r²SCAN+rVV10": {"a_A": 3.372, "c_A": 4.306, "c_over_a": 1.277, "mean_u": 0.5, "least_and_most_buckling_of_a_column_A": [-0.01, 0.01], "volume_per_cation_site_A3": 21.2, "by_element": {"Al": {"coordination": 4.4, "bond_A": 1.958, "bader_charge_e": 2.52}, "In": {"coordination": 4.9, "bond_A": 2.149, "bader_charge_e": 1.64}, "Lu": {"coordination": 4.8, "bond_A": 2.167, "bader_charge_e": 1.93}, "N": {"coordination": 4.3, "bond_A": 1.979, "bader_charge_e": -2.39}}}, "gap_eV": {"r²SCAN+rVV10": 2.91, "HSE06": 3.66}}}}, "lowest_free_path_found": {"search": "PET-MAD relaxed 10 paths, towards 1 reversed state. The one that was kept, by its r²SCAN+rVV10 top, began as the route by the layered hexagonal structure, taken as a moving front. It has 21 high summits in PET-MAD, of which r²SCAN+rVV10 refined 1.", "barrier_meV_per_formula_unit": {"r²SCAN+rVV10": 86.5, "r²SCAN": 83.3, "PBEsol": 83.4, "LDA": 87.2, "HSE06": 82.5}, "r²SCAN+rVV10": {"barrier_eV_per_cell": 4.15, "barrier_over_the_lowest_uniform_one": 0.34, "columns_at_the_top": {"under a fifth of the way": 13, "on their way": 2, "over four fifths of the way": 9}}, "top": {"r²SCAN+rVV10": {"a_A": 3.203, "c_A": 5.112, "c_over_a": 1.596, "mean_u": 0.4809, "least_and_most_buckling_of_a_column_A": [-0.69, 0.67], "volume_per_cation_site_A3": 22.72, "by_element": {"Al": {"coordination": 3.9, "bond_A": 1.897, "bader_charge_e": 2.5}, "In": {"coordination": 3.9, "bond_A": 2.122, "bader_charge_e": 1.55}, "Lu": {"coordination": 4.0, "bond_A": 2.144, "bader_charge_e": 1.93}, "N": {"coordination": 3.7, "bond_A": 1.914, "bader_charge_e": -2.37}}}, "gap_eV": {"r²SCAN+rVV10": 3.32, "HSE06": 4.08}}}, "changes": {"from": "AlN, stress-free", "the barrier to uniform reversal by the layered hexagonal structure, in meV per formula unit": {"r²SCAN+rVV10": 26.6, "r²SCAN": 28.0, "PBEsol": 21.8, "LDA": 22.1, "HSE06": 29.4, "methods_agree_on_the_sign": "yes"}, "the barrier on the lowest free path found, in meV per formula unit": {"r²SCAN+rVV10": -8.5, "r²SCAN": -8.1, "PBEsol": -9.1, "LDA": -8.8, "HSE06": -9.5, "methods_agree_on_the_sign": "yes"}, "the polarisation that reverses by the layered hexagonal structure, in μC/cm²": {"r²SCAN+rVV10": -8.4, "r²SCAN": -8.4, "PBEsol": -8.0, "LDA": -8.1, "methods_agree_on_the_sign": "yes"}}, "r²SCAN+rVV10_structure_at_the_top_by_the_layered_hexagonal_structure": {"cell_A": [[10.117, 0.0, 0.0], [0.0, 11.682, 0.0], [0.0, 0.0, 8.612]], "fractional_positions": {"Al": "0.0001 0.0022 0.9690; 0.1611 0.2467 0.9710; 0.9985 0.1627 0.2200; 0.1627 0.4101 0.2135; 0.9959 0.0022 0.4727; 0.1585 0.2481 0.4709; 0.9984 0.1652 0.7215; 0.1562 0.4080 0.7291; 0.0034 0.5033 0.9644; 0.1573 0.7575 0.9674; 0.0038 0.6719 0.2200; 0.1602 0.9232 0.2145; 0.0005 0.5022 0.4784; 0.1568 0.7578 0.4736; 0.9977 0.6679 0.7219; 0.1593 0.9227 0.7267; 0.3283 0.0024 0.9699; 0.5010 0.2443 0.9757; 0.3288 0.1705 0.2137; 0.5015 0.4041 0.2168; 0.5045 0.2424 0.4649; 0.3289 0.1670 0.7273; 0.3299 0.4887 0.9726; 0.5010 0.7551 0.9621; 0.4985 0.9261 0.2204; 0.5045 0.7579 0.4789; 0.5021 0.9226 0.7210; 0.8352 0.2494 0.9630; 0.6700 0.1634 0.2261; 0.6730 0.9991 0.4718; 0.8351 0.2470 0.4783; 0.6700 0.1635 0.7152; 0.8387 0.4172 0.7217; 0.6683 0.4994 0.9651; 0.8398 0.7500 0.9646; 0.8411 0.9178 0.2261; 0.6723 0.4984 0.4763; 0.8390 0.7517 0.4773; 0.6730 0.6709 0.7209; 0.8382 0.9162 0.7158", "In": "0.3293 0.0042 0.4707; 0.5072 0.4054 0.7230; 0.3288 0.6700 0.7218; 0.6717 0.9996 0.9711", "Lu": "0.3276 0.6680 0.2168; 0.3314 0.4906 0.4736; 0.8404 0.4134 0.2205; 0.6688 0.6713 0.2207", "N": "0.9993 0.0038 0.2198; 0.1593 0.2464 0.2159; 0.9987 0.1642 0.4748; 0.1458 0.4057 0.4723; 0.9970 0.0034 0.7217; 0.1625 0.2454 0.7258; 0.9964 0.1655 0.9668; 0.1592 0.4108 0.9706; 0.0197 0.5129 0.2191; 0.1511 0.7648 0.2149; 0.0016 0.6658 0.4763; 0.1494 0.9157 0.4711; 0.0021 0.5022 0.7236; 0.1475 0.7628 0.7265; 0.9993 0.6661 0.9657; 0.1633 0.9223 0.9700; 0.3295 0.0050 0.2091; 0.5014 0.2392 0.2192; 0.3295 0.1858 0.4682; 0.5212 0.4036 0.4601; 0.3284 0.0018 0.7316; 0.5004 0.2260 0.7211; 0.3303 0.1698 0.9728; 0.5026 0.4107 0.9784; 0.3323 0.4767 0.2102; 0.4981 0.7706 0.2196; 0.3303 0.6839 0.4723; 0.5122 0.9177 0.4755; 0.3186 0.4857 0.7366; 0.5154 0.7604 0.7215; 0.3317 0.6663 0.9678; 0.4865 0.9159 0.9656; 0.6701 0.9990 0.2322; 0.8351 0.2330 0.2240; 0.6703 0.1644 0.4713; 0.8369 0.4169 0.4834; 0.6733 0.9997 0.7103; 0.8338 0.2495 0.7172; 0.6701 0.1797 0.9700; 0.8382 0.4158 0.9586; 0.6537 0.4914 0.2160; 0.8512 0.7586 0.2253; 0.6683 0.6663 0.4829; 0.8367 0.9165 0.4724; 0.6812 0.5070 0.7251; 0.8366 0.7523 0.7165; 0.6699 0.6697 0.9585; 0.8503 0.9088 0.9695"}}, "run_times": ["one route's r²SCAN+rVV10 relaxations and elastic bands in our DFT code, with starts and steps from PET-MAD (96 atoms): 587 s on 8 vCPUs (Intel Xeon 6975P-C).", "a search for paths with PET-MAD, and its r²SCAN+rVV10 saddles in our DFT code, 2 runs (96 atoms): 2,836 to 4,451 s each on 16 vCPUs (Intel Xeon 6975P-C, Intel Xeon Platinum 8375C).", "r²SCAN+rVV10 single points in our DFT code, with a search for lower electronic states and Bader charges (96 atoms): 698 s on 8 vCPUs (AMD EPYC 9755).", "the phases, bands and saddle relaxed again in r²SCAN, in our DFT code, with steps from PET-MAD (96 atoms): 385 s on 8 vCPUs (AMD EPYC 9755).", "r²SCAN single points in our DFT code, with a search for lower electronic states (96 atoms): 126 s on 8 vCPUs (AMD EPYC 9755).", "the phases, bands and saddle relaxed again in PBEsol, in our DFT code, with steps from PET-MAD (96 atoms): 439 s on 8 vCPUs (AMD EPYC 9755).", "PBEsol single points in our DFT code, with a search for lower electronic states (96 atoms): 68 s on 8 vCPUs (AMD EPYC 9755).", "the phases, bands and saddle relaxed again in LDA, in our DFT code, with steps from PET-MAD (96 atoms): 355 s on 8 vCPUs (AMD EPYC 9755).", "LDA single points in our DFT code, with a search for lower electronic states (96 atoms): 66 s on 8 vCPUs (AMD EPYC 9755).", "HSE06 single points in our DFT code, with a search for lower electronic states (96 atoms): 36 s on one H100.", "r²SCAN+rVV10 single points in our DFT code, with a search for lower electronic states and Berry phases (96 atoms): 153 s on 8 vCPUs (AMD EPYC 9755).", "r²SCAN single points in our DFT code, with a search for lower electronic states and Berry phases (96 atoms): 164 s on 8 vCPUs (AMD EPYC 9755).", "PBEsol single points in our DFT code, with a search for lower electronic states and Berry phases (96 atoms): 116 s on 8 vCPUs (AMD EPYC 9755).", "LDA single points in our DFT code, with a search for lower electronic states and Berry phases (96 atoms): 139 s on 8 vCPUs (AMD EPYC 9755)."]}